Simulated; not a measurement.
{"formula": "Sr6N2Te3", "space_group": "I4/mmm", "property": "spin–orbit splittings at the band edges", "method": {"name": "r²SCAN with spin–orbit coupling", "program": "dft", "known_error": "In our tests on 11 semiconductors with no atom heavier than tellurium, r²SCAN's split-off energies were typically 5% under the measured ones (in Carrier and Wei, arXiv:cond-mat/0403409), while its gaps are usually too narrow, and its spin splittings have had only one test against measurement (Sakano et al., arXiv:1205.3005)."}, "notes": ["The bands, and so the gap, were made self-consistent with spin–orbit coupling, with no atom moved.", "The crystal has an inversion, which with time reversal keeps every level twofold, so no band's spins are split.", "Coordinates of k are in the reciprocal axes of the conventional cell.", "The remaining notes are on the crystal's structure and ground state.", "Without spin–orbit coupling, a narrow gap in r²SCAN+rVV10 of a compound of Sb, Te, Hg or Tl can be too wide as well as too narrow."], "caution": "The crystal's structure or ground state is in some doubt; see the notes after the results.", "structure": {"cell": {"a": 5.017, "c": 26.652}, "sites": [["Sr", "4e", 0, 0, 0.3079], ["Sr", "8g", 0, 0.5, 0.0852], ["N", "4e", 0, 0, 0.3957], ["Te", "2a", 0, 0, 0], ["Te", "4e", 0, 0, 0.179]], "relaxed_in": "r²SCAN+rVV10", "starting_structure": "a calculated one from the Alexandria database"}, "values": {"r²SCAN_gap_without_the_coupling_eV": 1.09, "r²SCAN_gap_with_the_coupling_eV": 1.07, "valence_top_at": "zone-boundary point k = (0, 0, 1)", "conduction_bottom_at": "Γ", "valence_spin_splitting_meV": 0, "valence_spin_splitting_coefficient_α_eV_Å": 0, "conduction_spin_splitting_meV": 0, "conduction_spin_splitting_coefficient_α_eV_Å": 0}, "ground_state": {"method": "r²SCAN+rVV10", "program": "dft", "energy_above_hull_meV_per_atom": 70, "magnetic_order": "none"}, "notes_on_the_results": {"notes": ["Without the coupling, neither edge is a threefold level that lies clear of the other bands, so no split-off energy is given.", "The remaining notes are on the crystal's structure and ground state.", "The crystal lies 70 meV per atom above another structure of this formula, one built by analogy with a form of Ca₆N₂Te₃, in space group R-3c."]}, "run_times": {"this_property": ["r²SCAN single point, 2 runs (11 atoms): 7 s (25 k-points) and 11 s (128 k-points) on 4 vCPUs (AMD EPYC).", "r²SCAN single point with band energies, 2 runs (11 atoms, 25 k-points): 9 s (bands at 10 k-points) and 10 s (bands at 31 k-points) on 4 vCPUs (AMD EPYC).", "r²SCAN+SOC single point with band energies (11 atoms, 25 k-points, with a search for the band edges over many further k-points): 12 s on 16 vCPUs (AMD EPYC).", "Together these used 5.7 vCPU-minutes."]}}